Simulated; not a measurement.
{"formula": "K3NaOs2O9", "space_group": "P6_3/mmc", "property": "magnetic ordering temperature, exchange couplings and magnons", "method": {"name": "r²SCAN linear response, with a classical Monte Carlo", "program": "The DFT code and UppASD 6.0.2", "known_error": "Our tests had too few crystals with such spins to give its error, but a weak ferromagnet's temperature can be over ten times too high."}, "notes": ["These values belong to the calculated collinear order, which may well not be the real one, and another order would have others.", "The spins are turned slightly, with all the electrons free to relax, and the energy is mapped on E = −Σ J e·e over pairs of unit vectors, so a positive J favours parallel spins.", "The response is on a k-mesh of 72 points, with 612 empty bands and a smearing of 0.1 eV.", "The model leaves out anisotropy, which can hold a collinear order against a small gain.", "The Curie–Weiss temperature is much rougher than an ordering temperature, and can have the wrong sign where couplings compete.", "A coupling's neighbours are the number of such pairs that an atom of its first site has, on average.", "An element's sites are numbered as they come in the structure.", "The values leave out spin–orbit coupling.", "The remaining notes are on the crystal's structure and ground state.", "Without a U, r²SCAN can turn an insulating oxide or halide with moments into a metal.", "The magnetic orders were compared without spin–orbit coupling, which is strong on Os, and can change which is lowest.", "r²SCAN can give a metal moments that are too large, or that the real one lacks, and can choose the wrong order."], "caution": "Some of these results are doubtful; see the notes after them.", "structure": {"cell": {"a": 5.971, "c": 14.316}, "sites": [["K", "2b", 0, 0, 0.25], ["K", "4f", "1/3", "2/3", 0.1061], ["Na", "2a", 0, 0, 0], ["Os", "4f", "1/3", "2/3", 0.6496], ["O", "6h", 0.531, 0.062, 0.25], ["O", "12k", 0.1814, 0.3628, 0.5912]], "relaxed_in": "r²SCAN", "starting_structure": "a measured one from the Crystallography Open Database"}, "values": {"neel_temperature_K": null, "mean_field_temperature_K": null, "curie_weiss_temperature_K": 355, "model_keeps_the_order": false, "magnon_bandwidth_meV": null, "mean_spins_with_what_they_induce_μB": {"Os": 0.94}, "chief_couplings": [{"pair": "Os–Os", "distance_Å": 2.87, "neighbours": 1, "spins": "parallel", "J_meV": 84.7}, {"pair": "Os–Os", "distance_Å": 5.5, "neighbours": 2, "spins": "parallel", "J_meV": 5.4}, {"pair": "Os–Os", "distance_Å": 5.5, "neighbours": 1, "spins": "opposed", "J_meV": 3.6}, {"pair": "Os–Os", "distance_Å": 5.97, "neighbours": 2, "spins": "parallel", "J_meV": -0.5}, {"pair": "Os–Os", "distance_Å": 5.97, "neighbours": 4, "spins": "opposed", "J_meV": 0.3}, {"pair": "Os–Os", "distance_Å": 7.94, "neighbours": 2, "spins": "opposed", "J_meV": -2.3}, {"pair": "Os–Os", "distance_Å": 7.94, "neighbours": 4, "spins": "parallel", "J_meV": -0.1}]}, "ground_state": {"method": "r²SCAN", "program": "dft", "energy_above_hull_meV_per_atom": 0, "magnetic_order": "antiferromagnetic", "kind_of_order_is_decided_in_this_method": false}, "notes_on_the_results": {"notes": ["An oxide or a halide without a gap is often a false metal, whose couplings can be far from the real crystal's.", "In this calculation it has a gap of only 0.07 eV. That is judged on a k-mesh, between whose points so narrow a gap may close. The moment on O2 (0.13 μB) counts as induced, and not as a spin. Its k-mesh is coarser than usual, since the response on the usual one is too large for what a run is given here, so the couplings are less well converged.", "All of one atom's couplings add up to: Os +95.9 meV. In such a sum each counts as positive where it favours this order. The model fades them out between 7 and 14 Å, and each sum is of the faded ones, though the chief couplings are given whole. Pairs that the crystal's symmetry relates have different couplings in this order, which no Heisenberg model on a rigid lattice would give. One cause may be that the order strains the cell, so that the pairs' lengths differ from those listed by up to 0.09 Å. The couplings are therefore averaged for all but the magnons, and then add up to: Os +88.6 meV. In the model, parallel spins lie 1.5 meV per spin below this order, with the structure held.", "Cooled in UppASD, the model ends in another collinear order, 1.5 meV per spin below this order. That gain is 3.3% of the cooled state's energy. In that state the Os–Os pairs at 5.50 Å that are opposed in this order have a mean cosine of +1.00, and the Os–Os pairs at 7.94 Å that are opposed in this order have a mean cosine of +1.00.", "In a classical Monte Carlo (UppASD) the cooled state orders at 30 K, against 355 K in mean field. Since that state isn't the collinear order that was calculated, neither of its temperatures is given as a value. Many other orders have almost the same energy, and the order in which the simulated sample began may only be frozen in, so the Monte Carlo's figure is an upper bound.", "The remaining notes are on the crystal's structure and ground state.", "The magnetic order is undecided, since the lowest states are too close to rank with confidence.", "In its magnetic order, a distortion strains the crystal by up to 0.5% and shifts atoms by up to 0.09 Å, which is averaged out in the structure that is given.", "Spin–orbit coupling takes the ground state's density of states at the Fermi level from 0.13 to 0.21 per eV per atom."]}, "run_times": {"this_property": ["r²SCAN single point (60 atoms, 24 k-points, spin-polarised, light settings): 24 s on 16 vCPUs (AMD EPYC).", "r²SCAN single point with exchange couplings, out of memory (60 atoms, 162 k-points, spin-polarised): 14 s on 16 vCPUs (AMD EPYC).", "r²SCAN single point with exchange couplings (60 atoms, 72 k-points, spin-polarised): 81 min on 32 vCPUs (Intel Xeon).", "UppASD, classical Heisenberg Monte Carlo temperature scan with the model's ground state and spin waves (8 spins and 392 couplings per cell, supercells of some thousands of spins): 45 s on 16 vCPUs (AMD EPYC).", "Together these used 44 vCPU-hours."]}}